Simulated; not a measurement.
{"formula": "K4U3TiO12", "space_group": "I4/mmm", "property": "Bader charges", "method": {"name": "r²SCAN+U (U = 1 eV on uranium and 1.4 eV on Ti), with Bader's analysis of the density", "program": "our DFT code", "known_error": "In our tests on over 100 crystals, our DFT code's and VASP's mean charges of an element differed by 0.01 e in the median, and by about 0.3 e at most, in perchlorates, where our DFT code's match a calculation with all the electrons."}, "notes": ["Sites are numbered by element in the order of the structure's list, and are given only where an element's atoms differ by 0.05 e or more.", "A Bader charge is not an oxidation state: in a salt it's usually smaller, and in an alloy it also counts how the atoms share the space.", "Our own script averages the atoms' charges, and gives any maximum of the density on a bond between two like atoms of a non-metal or metalloid to those atoms.", "The values leave out spin–orbit coupling.", "The remaining notes are on the crystal's structure and ground state.", "The ground state's moments on uranium are the spins alone, without the orbital moments that spin–orbit coupling brings. The real moments on uranium, and their order, may be quite different, or they may vanish.", "In our tests on UO₂, CeO₂ and CeF₃, the gap in r²SCAN+U was about 1 to 3 eV too narrow (against the measured gaps in Chen and Kaltsoyannis, J. Phys. Chem. C 126, 11426, 2022; Lukens et al., Chemical Science, 2023; and Itoh et al., Journal of Luminescence, 2009).", "With spin–orbit coupling a gap in r²SCAN+U is usually too narrow, so it needn't be nearer the real one than the gap without.", "r²SCAN+U can choose the wrong magnetic order, or give one to a crystal that really has none.", "With a U, an order of the d orbitals can distort a crystal far more than it really does."], "structure": {"cell": {"a": 8.395, "c": 8.409}, "sites": [["K", "8f", 0.25, 0.25, 0.25], ["U", "2a", 0, 0, 0], ["U", "4c", 0, 0.5, 0], ["Ti", "2b", 0, 0, 0.5], ["O", "4d", 0, 0.5, 0.25], ["O", "4e", 0, 0, 0.2483], ["O", "8i", 0.2456, 0, 0], ["O", "8j", 0.2603, 0.5, 0]], "relaxed_in": "r²SCAN+U (U = 1 eV on uranium and 1.4 eV on Ti)", "starting_structure": "a calculated one from the Alexandria database"}, "values": {"mean_charges_e": {"K": 0.85, "U": 2.89, "Ti": 2.4, "O": -1.21}, "charges_of_unlike_sites_e": {"U1": 3.01, "U2": 2.83, "O1": -1.21, "O2": -1.19, "O3": -1.18, "O4": -1.24}, "mean_basin_volumes_Å3": {"K": 17.5, "U": 14.7, "Ti": 7.5, "O": 14.6}}, "ground_state": {"method": "r²SCAN+U", "program": "our DFT code", "energy_above_hull_meV_per_atom": 52, "magnetic_order": "antiferromagnetic"}, "notes_on_the_results": {"notes": ["The remaining notes are on the crystal's structure and ground state.", "The crystal's relaxation began in space group Im-3m with 20 atoms in the primitive cell, and didn't keep that symmetry."]}, "run_times": {"this_property": ["Our DFT code, r²SCAN+U single point with Bader charges (20 atoms, 5×5×5 k-mesh, spin-polarised): 51 s on 16 vCPUs (Intel Xeon)."]}}